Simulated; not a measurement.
{"formula": "Y2GeTaN5", "space_group": "Cmc2_1", "property": "relaxed structure and formation energy", "method": {"name": "r²SCAN", "program": "dft", "known_error": "On compounds other than oxides and halides in our tests, it missed measured formation enthalpies by 0.06 eV per atom and volumes by 1.6% on average. Its competing phases and elements may have used any of our builds. Put on one zero, their energies agreed within 0.13 meV per atom in nine of ten, but about one magnetic run in fifty ended in another state."}, "notes": ["A learned potential took the relaxation's first steps, and DFT finished it. No distortion of lower symmetry was looked for, except any that an order of spins or orbitals brings, so the crystal may be unstable against one.", "The values with spin–orbit coupling rest on a further run, with no atom moved. All the others leave it out.", "The hull is built from a list of measured and predicted phases of these elements, in the same method. Most of those were relaxed by a learned potential and then loosely by DFT, which in a few left the potential's cell as it was.", "In our tests the cohesive energies of 22 transition metals missed by 0.4 eV per atom on average, and a compound carries its elements' errors in proportion.", "A label such as Y1 counts that element's sites, in the structure's order.", "Our list of phases has no other structure of this formula, so none was compared."], "caution": "Some of these results are doubtful; see the notes after them.", "values": {"formation_energy_eV_per_atom": -1.315, "energy_above_hull_meV_per_atom": 0, "cohesive_energy_eV_per_atom": 6.21, "band_gap_eV": 0.62, "gap_is_direct": false, "least_direct_gap_eV": 0.91, "density_g_per_cm3": 7.66, "volume_Å3_per_atom": 12.08, "magnetic_order": "none", "formation_energy_with_spin_orbit_eV_per_atom": -1.314, "band_gap_with_spin_orbit_eV": 0.62, "least_direct_gap_with_spin_orbit_eV": 0.9, "dimensions_of_bonding": 3, "is_polar": true, "nearest_neighbours_Å": {"Ge–N": 1.85, "Ta–N": 1.98, "Y–N": 2.37}, "neighbours": {"Y1": "8 N (7 at 2.39 to 2.59 and 1 at 2.94 Å), 3 Y (2 at 3.16 and 1 at 3.43 Å), 3 Ta (1 at 3.30 and 2 at 3.39 Å) and 4 Ge (2 at 3.36 and 2 at 3.42 Å) [1 more N at 3.46 Å]", "Y2": "8 N at 2.37 to 2.82 Å, 3 Ta (1 at 3.07 and 2 at 3.40 Å), 2 Ge at 3.14 Å and 3 Y (2 at 3.16 and 1 at 3.43 Å)", "Ge": "4 N (1 at 1.85, 2 at 1.87 and 1 at 1.91 Å) and 2 Y at 3.14 Å [GeN₄ tetrahedron, angles 98 to 115°]", "Ta": "6 N (1 at 1.98, 4 at 2.11 and 1 at 2.30 Å), 6 Y at 3.07 to 3.40 Å, 2 Ta at 3.16 Å and 2 Ge at 3.36 Å [TaN₆ octahedron, uneven bonds, angles 80 to 99°]", "N1": "2 Ge at 1.87 Å (115° apart), 1 Ta at 2.30 Å and 2 Y at 2.57 and 2.94 Å", "N2 and N3": "2 Ta at 2.11 Å (97° apart) and 3 Y at 2.39 to 2.54 Å", "N4": "1 Ge at 1.91 Å, 1 Ta at 1.98 Å (Ge–N–Ta 167°) and 4 Y (2 at 2.59 and 2 at 2.82 Å)", "N5": "1 Ge at 1.85 Å and 4 Y (2 at 2.37 and 2 at 2.39 Å)"}, "shortest_distances_of_other_pairs_Å": {"Ge–Ge": 3.16}, "lowest_mixture_of_other_formulas": [{"formula": "YTa2N4", "space_group": "Cmcm", "share_of_atoms": 0.389, "formation_energy_eV_per_atom": -1.567, "structure_is_from": "OQMD"}, {"formula": "YN", "space_group": "Fm-3m", "share_of_atoms": 0.333, "formation_energy_eV_per_atom": -1.959, "structure_is_from": "the Materials Project"}, {"formula": "Ge3N4", "space_group": "P6_3/m", "share_of_atoms": 0.259, "formation_energy_eV_per_atom": -0.164, "structure_is_from": "the Materials Project"}, {"formula": "N2", "space_group": "Pa-3", "share_of_atoms": 0.018, "formation_energy_eV_per_atom": -0.016, "structure_is_from": "the Materials Project"}], "energy_above_that_mixture_meV_per_atom": -10}, "structure": {"cell": {"a": 3.16, "b": 13.604, "c": 10.119}, "sites": [["Y", "4a", 0, 0.1177, 0], ["Y", "4a", 0, 0.1297, 0.4322], ["Ge", "4a", 0, 0.4918, 0.2387], ["Ta", "4a", 0, 0.2249, 0.7072], ["N", "4a", 0, 0.0587, 0.6672], ["N", "4a", 0, 0.2854, 0.0694], ["N", "4a", 0, 0.2959, 0.342], ["N", "4a", 0, 0.3705, 0.7017], ["N", "4a", 0, 0.4998, 0.4209]], "relaxed_in": "r²SCAN", "before_relaxation": {"source": "a calculated one from the Alexandria database", "space_group": "Cmc2_1", "cell": {"a": 3.183, "b": 13.704, "c": 10.181}, "sites": [["Y", "4a", 0, 0.1181, 0], ["Y", "4a", 0, 0.1298, 0.4328], ["Ge", "4a", 0, 0.4911, 0.2389], ["Ta", "4a", 0, 0.2253, 0.7077], ["N", "4a", 0, 0.0593, 0.6663], ["N", "4a", 0, 0.2857, 0.0701], ["N", "4a", 0, 0.2963, 0.3431], ["N", "4a", 0, 0.3706, 0.7024], ["N", "4a", 0, 0.4997, 0.4217]]}}, "notes_on_the_results": {"notes": ["With a gap as narrow as this crystal's, r²SCAN can put the wrong valley lowest, as it does in Ge.", "Through its 8 N, Y1 shares faces with 3 Y, edges with 3 Y, 2 Ge and 3 Ta, and corners with 4 Y, 2 Ge and 3 Ta. Through its 8 N, Y2 shares faces with 3 Y and 1 Ta, edges with 3 Y, 2 Ge and 2 Ta, and corners with 4 Y, 2 Ge and 2 Ta. Through its 4 N, Ge shares edges with 4 Y, and corners with 4 Y, 2 Ge (Ge–N–Ge 115°) and 3 Ta. Through its 6 N, Ta shares a face with 1 Y, edges with 5 Y and 2 Ta, and corners with 5 Y and 3 Ge.", "The formation energy is relative to hcp Y (ferromagnetic in r²SCAN, unlike the real metal; the moments lower that metal by about 40 meV per Y atom), diamond Ge, bcc Ta and N₂ molecules.", "The relaxed crystal is itself among the listed phases, one from Alexandria.", "No moments survive from a start with parallel spins.", "The band gap is indirect, from Γ to the zone-boundary point k = (0, 1, 0). The least direct gap lies at a point near k = (0, 0.53, 0). Here k is in the reciprocal axes of the conventional cell.", "At its size, the gap in r²SCAN is typically 20 to 40% too narrow, by our tests, and can be under half the real one."]}, "run_times": {"relaxation_and_ground_state": ["The learned potential PET-MAD, first guess at the structure, which DFT may not use (18 atoms): 13 s on 4 vCPUs (AMD EPYC).", "r²SCAN single point, 4 runs (18 atoms): from 18 s (81 k-points) to 34 s (180 k-points) on 4 vCPUs (AMD EPYC), summing to 1.9 min.", "r²SCAN relaxation (18 atoms, 120 k-points, 6 steps): 17 s on 16 vCPUs (AMD EPYC).", "r²SCAN single point with band energies (18 atoms, 120 k-points, bands at 134 k-points): 23 s on 16 vCPUs (AMD EPYC).", "r²SCAN single point with band energies (18 atoms, 120 k-points, bands at 16 k-points): 24 s on 4 vCPUs (AMD EPYC).", "r²SCAN+SOC single point with band energies (18 atoms, 81 k-points, bands at 12 k-points): 28 s on 16 vCPUs (AMD EPYC).", "Together these used 28 vCPU-minutes."]}}